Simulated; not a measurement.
{"formula": "C22H38O6", "space_group": "P1", "property": "orbital make-up of the electronic states", "method": {"name": "r²SCAN+rVV10, with Löwdin's projections of the states", "program": "our DFT code", "known_error": "In our tests on 61 crystals, our DFT code and VASP agreed within 0.05 eV on a centre and 1 point on a share nine times in ten, but another choice of orbitals often changes a share by 10 to 60% of itself, and typically moves a centre by 0.1 eV, or by 0.3 for an early metal's d and 0.7 for a metal's p."}, "notes": ["Our DFT code projects the states on free atoms' orbitals, made orthogonal by Löwdin's method, and our own script averages over energy, so counts and shares are approximate.", "A shell's centre is the mean energy of the middle 80% of its filled states, over all its element's atoms, and its marks are the means around their 10% and 90% points. Its count includes its share of the bonds, so a formally empty shell has one too.", "What a shell has below the lowest energy that is counted, as in the 2s bands of N, O and F, is left out, so its count can be short.", "Energies are from the valence-band top, and states are counted down to −12 eV. A shell may have gaps between its marks, so its centre is a mean and needn't be a level. Weight in a distant band can pull a mark far out, and the centre too.", "The shares of the highest filled and the lowest empty state are means over any states that are degenerate with them. Those within 0.3 eV can differ, since a flatter band nearby can outweigh that state.", "The rest of the states lies in shells that aren't named, such as most elements' outer s, or in no orbital, as between the atoms.", "The remaining notes are on the crystal's structure and ground state.", "In a crystal of molecules, the gap in r²SCAN+rVV10 was typically 35 to 45% narrower than by G₀W₀ in our tests."], "structure": {"cell": {"a": 4.582, "b": 5.483, "c": 20.772, "alpha": 88.06, "beta": 84.67, "gamma": 78.47}, "sites": [["C", "1a", 0, 0, 0], ["C", "1a", 0.0306, 0.8173, 0.5818], ["C", "1a", 0.0433, 0.5685, 0.0726], ["C", "1a", 0.132, 0.9431, 0.6368], ["C", "1a", 0.1544, 0.4629, 0.5029], ["C", "1a", 0.1702, 0.7643, 0.9674], ["C", "1a", 0.2094, 0.5554, 0.0163], ["C", "1a", 0.2725, 0.6091, 0.5522], ["C", "1a", 0.2742, 0.1218, 0.4189], ["C", "1a", 0.3928, 0.2613, 0.4697], ["C", "1a", 0.3927, 0.7819, 0.3345], ["C", "1a", 0.5122, 0.9218, 0.3851], ["C", "1a", 0.5104, 0.4348, 0.2519], ["C", "1a", 0.5548, 0.5023, 0.7832], ["C", "1a", 0.5964, 0.2997, 0.8338], ["C", "1a", 0.6306, 0.5808, 0.301], ["C", "1a", 0.6424, 0.1012, 0.1676], ["C", "1a", 0.7256, 0.484, 0.7275], ["C", "1a", 0.7515, 0.2283, 0.2213], ["C", "1a", 0.7766, 0.0642, 0.8037], ["C", "1a", 0.7984, 0.787, 0.09], ["C", "1a", 0.9733, 0.2652, 0.7124], ["H", "1a", 0.0525, 0.7144, 0.9277], ["H", "1a", 0.052, 0.5923, 0.466], ["H", "1a", 0.0754, 0.4183, 0.1082], ["H", "1a", 0.0918, 0.0368, 0.4414], ["H", "1a", 0.1841, 0.3259, 0.6971], ["H", "1a", 0.1421, 0.0615, 0.0331], ["H", "1a", 0.1945, 0.808, 0.6758], ["H", "1a", 0.1742, 0.2557, 0.3827], ["H", "1a", 0.2106, 0.6974, 0.3575], ["H", "1a", 0.3289, 0.0239, 0.621], ["H", "1a", 0.2922, 0.9145, 0.2981], ["H", "1a", 0.3657, 0.4816, 0.5904], ["H", "1a", 0.3264, 0.3545, 0.2755], ["H", "1a", 0.3817, 0.3926, 0.0038], ["H", "1a", 0.3773, 0.2627, 0.8528], ["H", "1a", 0.3827, 0.6674, 0.7935], ["H", "1a", 0.4591, 0.6877, 0.5292], ["H", "1a", 0.4133, 0.5627, 0.2141], ["H", "1a", 0.4911, 0.1286, 0.5063], ["H", "1a", 0.4515, 0.0159, 0.1852], ["H", "1a", 0.5528, 0.8595, 0.9734], ["H", "1a", 0.5764, 0.345, 0.4471], ["H", "1a", 0.6123, 0.7882, 0.4213], ["H", "1a", 0.5697, 0.2361, 0.1292], ["H", "1a", 0.6459, 0.5314, 0.9008], ["H", "1a", 0.5854, 0.7287, 0.1045], ["H", "1a", 0.6361, 0.9875, 0.7733], ["H", "1a", 0.6947, 1.0066, 0.3625], ["H", "1a", 0.6954, 0.6309, 0.691], ["H", "1a", 0.7341, 0.4513, 0.3377], ["H", "1a", 0.8103, 0.6649, 0.2767], ["H", "1a", 0.8308, 0.0899, 0.2583], ["H", "1a", 0.8534, 0.9261, 0.8406], ["H", "1a", 0.8338, 0.7413, 0.5993], ["H", "1a", 0.9448, 0.3062, 0.2022], ["H", "1a", 0.9283, 0.1468, 0.9649], ["H", "1a", 0.958, 0.9567, 0.5445], ["H", "1a", 0.9741, 0.3791, 0.527], ["O", "1a", 0.0396, 0.1095, 0.7664], ["O", "1a", 0.4493, 0.8088, 0.9383], ["O", "1a", 0.7509, 0.368, 0.8854], ["O", "1a", 0.734, 0.9511, 0.0362], ["O", "1a", 0.8924, 0.1357, 0.6608], ["O", "1a", 0.882, 0.9117, 0.1412]], "relaxed_in": "r²SCAN+rVV10", "starting_structure": "a measured one from the Crystallography Open Database"}, "values": {"filled_shells": {"C 2p": {"electrons_per_atom": 2.9, "centre_eV": -4.65, "lower_mark_eV": -8.8, "upper_mark_eV": -1.6}, "H 1s": {"electrons_per_atom": 0.7, "centre_eV": -4.9, "lower_mark_eV": -9.6, "upper_mark_eV": -1.8}, "O 2p": {"electrons_per_atom": 4.5, "centre_eV": -3.61, "lower_mark_eV": -8.4, "upper_mark_eV": -0.4}}, "shares_within_0.3_eV_of_the_valence_band_top_percent": {"O 2p": 59, "C 2p": 31, "H 1s": 8, "the rest": 2}, "shares_within_0.3_eV_of_the_conduction_band_bottom_percent": {"C 2p": 80, "H 1s": 6, "O 2p": 3, "the rest": 10}, "shares_of_the_highest_filled_state_percent": {"O 2p": 54, "C 2p": 38, "H 1s": 6, "the rest": 2}, "shares_of_the_lowest_empty_state_percent": {"C 2p": 79, "H 1s": 7, "O 2p": 3, "the rest": 11}}, "ground_state": {"method": "r²SCAN+rVV10", "program": "our DFT code", "energy_above_hull_meV_per_atom": 156, "magnetic_order": "none"}, "run_times": {"this_property": ["Our DFT code, r²SCAN+rVV10 single point with density of states (66 atoms, 90 k-points, 429-point k-mesh for the density of states): 4.3 min on 16 vCPUs (AMD EPYC)."]}}